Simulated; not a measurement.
{"formula": "PdZrTe2", "space_group": "P3m1", "property": "refractive index and optical absorption", "method": {"name": "r²SCAN+rVV10 by independent particles, moved to HSE06's gap, without excitons, local fields, phonons or spin–orbit coupling", "program": "dft", "known_error": "In our tests on 54 crystals with direct gaps over 1.2 eV, it missed the refractive index measured below the gap by 3% on average, while Abbe numbers were about a quarter too high, and absorption near the edge was often only half the measured."}, "notes": ["Local fields would lower the index and the absorption most for light polarised perpendicular to its layers. In our tests on four layered semiconductors, that index less the one within the layers was 0.2 to 0.6 too high, so a large birefringence may be half the real one, and a small one many times too small or of the wrong sign. If p, d or f levels of Te form a band edge, spin–orbit coupling mixes them, which can brighten a weak or forbidden transition, though not one that parity forbids, and can shrink the spread between polarisations.", "The onsets share the error of HSE06's gap. In our tests on nine compounds of Pd, Pt or Ir without moments, none an oxide, fluoride or chloride, HSE06 missed the measured gap by 0.3 eV on average, either way.", "The remaining notes are on the crystal's structure and ground state.", "Without spin–orbit coupling, a narrow gap in r²SCAN+rVV10 of a compound of Sb, Te, Hg or Tl can be too wide as well as too narrow."], "caution": "Some of these results are doubtful; see the notes after them.", "values": {"refractive_index_at_long_wavelengths": 3.4, "electronic_permittivity": 11.6, "refractive_index_at_589_nm": 4.21, "refractive_index_at_589_nm_by_polarisation": {"across c": 4.5, "along c": 3.55}, "birefringence_at_long_wavelengths": 0.353, "birefringence_at_589_nm": 0.952, "abbe_number": null, "onset_of_direct_absorption_at_1_per_μm_eV": 1.18, "onset_above_band_gap_eV": 0.64, "onset_of_direct_absorption_at_10_per_μm_eV": 1.81, "direct_absorption_at_589_nm_per_μm": 19, "efficiency_of_an_ideal_solar_cell_0.5_μm_thick_by_direct_absorption_percent": 9.3}, "structure": {"cell": {"a": 4.295, "c": 7.012}, "sites": [["Pd", "1a", 0, 0, 0], ["Zr", "1b", "1/3", "2/3", 0.1533], ["Te", "1a", 0, 0, 0.3862], ["Te", "1c", "2/3", "1/3", 0.8443]], "relaxed_in": "r²SCAN+rVV10", "starting_structure": "a guess, made by putting other elements into another crystal's structure, and relaxing or resizing it with learned potentials"}, "ground_state": {"method": "r²SCAN+rVV10", "program": "dft", "energy_above_hull_meV_per_atom": 0, "magnetic_order": "none"}, "notes_on_the_results": {"notes": ["Every transition is moved up by 0.44 eV, which makes the least direct gap 1.15 eV, as in HSE06. The band gap in HSE06 is 0.53 eV, and without phonons nothing is absorbed between the two.", "The transition across r²SCAN+rVV10's least direct gap, at Γ, is weak: its Kane energy 2|p|²/m is 0.50 eV, as a mean over polarisations (0.00 across c and 1.5 along c). The first transition at that point whose mean Kane energy is 1 eV or more lies 1.02 eV higher.", "Some polarisation reaches 1 per μm at 1.15 eV, and at 1.60 eV all of them do, a spread of 0.45 eV. By axis, it is first reached at 1.60 eV across c and 1.15 eV along c.", "Up to 8 eV, the mean ε₂, smoothed by 0.1 eV, has 5 peaks, of which the lowest in energy and the most prominent are 11 at 2.3 eV, 15 at 3.2 eV, 11 at 4.2 eV and 9.6 at 6.4 eV.", "Light of 589 nm lies above the direct gap, so the index there is the real part of a complex one, which we haven't tested and which can change fast with the wavelength. The mean index doesn't rise from 656 nm to 486, where it is 4.27 and 3.58, so it has no Abbe number.", "Sunlight (AM1.5G) offers 65.6 mA/cm² above the band gap of 0.53 eV, of which a film 500 nm thick on a mirror, with no reflection at its front, absorbs 39.0 by direct transitions. With only the radiative loss of a perfect absorber with that gap, a film's efficiency would be 9.3%. With so indirect a gap a real film also absorbs with a phonon's help, as silicon does, and could be far more efficient.", "Spin–orbit coupling, which is left out, narrows the least direct gap by 0.06 eV, and may move the onsets by as much.", "The remaining notes are on the crystal's structure and ground state.", "The crystal's relaxation began in space group Cm with 4 atoms in the primitive cell, and ended within 0.03 Å of the higher symmetry of space group P3m1.", "Learned potentials relaxed some other structures of this formula and put them higher, and DFT didn't calculate them, so one may still be lower."]}, "run_times": {"this_property": ["HSE06 single point with band energies (4 atoms, 147 k-points, bands at 4 k-points): 25 s on 16 vCPUs (AMD EPYC).", "HSE06 single point (4 atoms, 147 k-points): 14 s on 16 vCPUs (AMD EPYC).", "r²SCAN+rVV10 single point with independent-particle optics (4 atoms, 320 k-points, 62 bands, k·p interpolation between the k-points): 67 s on 4 vCPUs (AMD EPYC).", "r²SCAN+rVV10 single point with independent-particle optics (4 atoms, 320 k-points, 1 k-point for the optics, 17 empty bands): 27 s on 4 vCPUs (AMD EPYC).", "Together these used 17 vCPU-minutes."]}}